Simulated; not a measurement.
{"formula": "Sc3S2", "space_group": "R-3m", "property": "surface energy and work function", "of": {"face": "(0 1 -1 2)", "termination": "Sc, with S at 0.65 Å, Sc at 1.30 Å and S at 1.96 Å beneath it as cut"}, "method": {"name": "r²SCAN on a slab", "program": "dft", "known_error": "In our r²SCAN tests on four faces of Fe and Ni, work functions were 0.25 to 1.0 eV too low, and Fe's mean surface energy matched measurement; other magnets' are untested."}, "notes": ["The slab was started in the crystal's magnetic order, and no other was tried at the face.", "The surface stress is rough: in our test on one face of a metal, it went from 0.8 to 1.9 N/m with the mesh and the thickness.", "The cut breaks 24.7 Sc–Sc (3.31 to 3.59 Å) and 12.4 Sc–S (2.58 to 2.59 Å) bonds per nm², for the two new faces together.", "The slab is bare and stoichiometric. A learned potential (PET-OMat) chose its cut and starting positions, from which r²SCAN relaxed it. A reconstruction may have been missed, and no other thickness was tried."], "caution": "The crystal's structure or ground state is in some doubt; see the notes after the results.", "values": {"surface_energy_J_per_m2": 1.1, "work_function_eV": 3.01, "tensile_surface_stress_averaged_over_directions_N_per_m": 0.8, "outer_atoms_move_out_from_slab_middle_A": {"Sc": -0.34}}, "structure": {"cell": {"a": 3.587, "c": 26.321}, "sites": [["Sc", "3a", 0, 0, 0], ["Sc", "6c", 0, 0, 0.2157], ["S", "6c", 0, 0, 0.392]], "relaxed_in": "r²SCAN", "starting_structure": "a calculated one from the Alexandria database", "slab": {"atoms": 20, "thickness_A": 12.1, "surface_cell": {"a": 3.59, "b": 9.01, "gamma": 90.0}}}, "ground_state": {"method": "r²SCAN", "program": "dft", "energy_above_hull_meV_per_atom": 9, "magnetic_order": "ferromagnetic"}, "notes_on_the_results": {"notes": ["The remaining notes are on the crystal's structure and ground state.", "DFT often gives a metal weak moments that the real one lacks, so this one's may not be real."]}, "run_times": {"this_property": ["The learned potential PET-OMat, first guess at the structure, which DFT may not use (5 atoms): 7 s on 4 vCPUs (Intel Xeon).", "The learned potential PET-OMat, screening and relaxations of candidate slabs, 3 runs (at most 96 atoms): from 18 s (1 face) to 92 s (14 faces) on 16 vCPUs, summing to 2.4 min.", "r²SCAN relaxation in a fixed cell, 3 runs (spin-polarised, cell with vacuum, 5 steps): from 77 s (10 atoms, 121 k-points) to 9.8 min (20 atoms, 44 k-points) on 16 vCPUs, summing to 18 min.", "r²SCAN single point, 6 runs (spin-polarised): from 23 s (10 atoms, 256 k-points, cell with vacuum) to 4.8 min (20 atoms, 96 k-points, cell with vacuum) on 16 vCPUs, summing to 16 min.", "Together these used 9.5 vCPU-hours.", "These runs were for 3 cuts of its faces together."]}}